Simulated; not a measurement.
{"formula": "AgNiSbS3", "space_group": "P2_12_12_1", "property": "point defect", "of": {"defect": "S vacancy", "site": ["S", "4a", 0.1638, 0.1246, 0.911]}, "method": {"name": "DD-RSH-CAM supercell at one k-point, with the atoms held where r²SCAN left them after a search in PBEsol, and corrected for its size", "program": "VASP 6.6.1, with our DFT code for the band gap and the permittivities, and pydefect 0.10.1 for the correction", "known_error": "Seven anion vacancies' levels were 0.2 eV from measured ones on average."}, "notes": ["Only the nearest neighbours are listed, so longer bonds may be left out.", "The remaining notes are on the crystal's structure and ground state.", "r²SCAN puts Cu's and Ag's filled d levels too high, so such a compound's gap is typically 0.6 to 1.1 eV too narrow, and can close."], "caution": "Some of these results are doubtful; see the notes after them.", "values": {"host_band_gap_eV": 2.23, "stable_charges": [0], "further_charges_may_be_stable": true, "transition_levels": []}, "structure": {"cell": {"a": 5.075, "b": 7.727, "c": 13.024}, "sites": [["Ag", "4a", 0.0277, 0.1283, 0.4399], ["Ni", "4a", 0.018, 0.6125, 0.7445], ["Sb", "4a", -0.0054, 0.1524, 0.1333], ["S", "4a", 0.1638, 0.1246, 0.911], ["S", "4a", 0.1952, 0.3563, 0.7097], ["S", "4a", 0.2126, 0.6047, 0.8942]], "relaxed_in": "r²SCAN", "starting_structure": "a calculated one from the Open Quantum Materials Database"}, "ground_state": {"method": "r²SCAN", "program": "our DFT code", "energy_above_hull_meV_per_atom": 33, "magnetic_order": "none"}, "notes_on_the_results": {"notes": ["Charges from +2 to 0 were calculated, in a supercell of 96 atoms whose images lie 12.8 Å apart. There, at one mean-value k-point, away from Γ, VASP relaxed eight defect structures with PBEsol, and then, with r²SCAN, the best at each charge that the defect held. A relaxation stops, often at its first step in the second functional, once it is predicted to gain under 4 meV more in the first or 8 meV in the second, and that gain is counted. One that runs out of steps may have up to 50 meV left. The size correction (after Kumagai and Oba) uses a static permittivity of 15 to 21 by axis. Of three sites it is on the one that is lowest at a charge of +2, by 0.08 and 0.13 eV in PBEsol. Its other charges were started only there, and on another site its levels may differ.", "VASP then ran DD-RSH-CAM on one of the defect's structures and on the perfect cell, with the atoms held. Those are the states that were stable in r²SCAN or might become so, and the hybrid hasn't tested any other charge. The valence-band top is the perfect cell's highest level, moved by r²SCAN's step from its k-point to the true top, and the gap of 2.2 eV is DD-RSH-CAM's by our DFT code. These values leave out spin–orbit coupling, which narrows the ground state's gap by 0.02 eV. DD-RSH-CAM's share of exact exchange falls from 100% at short range to 8% at long range, which is the inverse of the crystal's electronic permittivity, and is half way between at 0.4 Å. Where a band edge is made of d levels whose shell isn't full, DD-RSH-CAM's gap can be far too wide: by 1 to 3 eV in the monoxides from MnO to NiO (Liu et al., 2020, J. Phys.: Condens. Matter 32, 015502). In our tests it is 0.7 eV too wide in TiO₂, whose shell is empty, and in LiCoO₂, whose cobalt has no moment, it is 6.5 eV where HSE06 gives 4.2.", "The defect seems to be neutral at every Fermi level, with no level found in the gap. No positive state was found to be stable in the gap. No negative state was found to be stable in the gap.", "Counting from the valence-band top, the study from r²SCAN's energies, in HSE06's gap of 1.7 eV, has no level in the gap.", "At a charge of 0, one Ag atom nearby moves 1.0 Å towards the site, and then has 4 S at 2.70 to 3.10 Å, 1 Sb at 2.78 Å and 1 Ni at 2.92 Å.", "At a charge of 0, DD-RSH-CAM leaves a force of 0.7 eV/Å, net of any in the perfect cell, on an atom, so that state might gain up to some tenths of an eV by relaxing.", "No run was made at a negative charge, since the search stops where PBEsol shows no level of the defect's own for more electrons, so such a state isn't ruled out.", "The study in r²SCAN has these doubts, which the hybrid hasn't tested. A separate search, for the crystal's doping limits, found this defect lower, with a formation energy at the valence-band top of 0.52 eV at a charge of +2, 0.78 eV at +1, 2.45 eV at −1 and 3.59 eV at −2, though perhaps on another site. So a stable charge or a level may be missing or wrong here."]}, "run_times": {"this_property": ["Our DFT code, r²SCAN DFPT permittivity and Born charges with their ground state (24 atoms, 80 k-points, further k-points of its own for the field's response): 2.3 min on 16 vCPUs (Intel Xeon).", "Our DFT code, RPA@r²SCAN dielectric matrix at one q-point with its ground state (24 atoms, 2 k-points, 2,131 empty bands, 100 eV screening cutoff): 2.7 min on 16 vCPUs (Intel Xeon).", "Our DFT code, DD-RSH-CAM single point (24 atoms, 30 k-points): 7.1 min on 32 vCPUs (Intel Xeon).", "Our DFT code, DD-RSH-CAM's screened stand-in single point with band energies (24 atoms, 30 k-points, bands at 7 k-points): 7.3 min on 32 vCPUs (Intel Xeon).", "Our DFT code, r²SCAN single point (24 atoms, 24 k-points): 36 s on 4 vCPUs (Intel Xeon).", "Our DFT code, HSE06 single point with band energies (24 atoms, 30 k-points, bands at 7 k-points): 3.8 min on 32 vCPUs (AMD EPYC).", "Our DFT code, r²SCAN single point with band energies (24 atoms, 48 k-points, bands at 4 k-points): 69 s on 4 vCPUs (Intel Xeon).", "Our DFT code, r²SCAN DFPT Γ-point phonons, permittivity and Born charges with their ground state (24 atoms, 80 k-points, further k-points of its own for the field's response): 9.6 min on 16 vCPUs (Intel Xeon).", "pydefect, finite-size charge corrections, 5 runs: 2 s each on 4 vCPUs, summing to 10 s.", "Its runs, timed or not, include those on the perfect crystal, and the semilocal search for the defect's structures."]}}